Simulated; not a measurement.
{"fragment": "SiHI2", "formula": "SiHI2", "covered_by": "Co*, 24 in the cell, or 20.5 a nm²", "face": "CoSi(100)", "about": "Part of a network of reactions for the thermal atomic layer deposition of CoSi on itself. The slab was cut from the crystal at rev-vdW-DF2's lattice (a = 4.419 Å), and is 7.5 Å thick, with its lowest 50% of atoms held and Co and Si outermost. In rev-vdW-DF2 it had the lowest surface energy, by only 1 to 3%, of 29 endings of 6 low-index faces that aren't polar, each in its smallest cell, at chemical potentials midway between those of the film's equilibria with its two neighbouring solids. In rev-vdW-DF2's tests of this slab with Cl, CO and an adatom, a finer k-mesh than the energies' moved an energy of adsorption by up to 0.008 eV (0.5%), a wider cell (where the site was the same) by 0.005 eV (0.3%), and more held layers by 0.01 eV (0.7%), where the percentages are of those energies' mean size. The clean slab has no moment in rev-vdW-DF2, but r²SCAN+rVV10 has a magnetic state that is 20 meV an atom lower, which isn't used.", "method": "Plane-wave PAW DFT in our DFT code. rev-vdW-DF2 made the structures and vibrations, from starts that learned potentials proposed, and r²SCAN+rVV10, optB88-vdW and RPBE are single points on those structures. optB88-vdW is close kin to rev-vdW-DF2, so their agreement shows little. RPBE has no dispersion, so it binds large fragments too weakly, to the slab and to each other. A star marks what is adsorbed. Energies are electronic, with no zero-point energy unless they say so. PET-MAD ran with D3 dispersion. The slab is Co48Si48, with its lowest 48 atoms held, in a cell of 1.17 nm² by 27.5 Å, with a dipole correction. Its k-mesh is 2×2 shifted for structures and 3×3 for energies, which are extrapolated from a Gaussian smearing of 0.2 eV. Each energy had a search for lower electronic states. rev-vdW-DF2's also tested for a magnet, and the other methods have spin only where it found one. In a bond or a structure the slab's atoms are marked (s) and the layer's (l), and z is from the slab's highest atom under the layer alone. Atoms count as bonded within 1.22 times the sum of their covalent radii plus 0.1 Å, and hollows of different stacking aren't told apart. Wavenumbers are with the slab held still, so by the reduced mass the stretch of a bond to one of its atoms is too low, by up to about half where that atom is much the lighter. The layer is held still too, so the stretch of a heavy atom's bond to one of its light atoms can be several times too low. The layer serves as the surface. Its atoms stay near their places in the lowest arrangement found in which all touch the slab, and none of the slab's moves by over about 1.8 Å. Each energy is taken against that layer alone. Whatever the equation names is added to the whole layer. Whether such a layer would form, or last at a process's temperature, isn't tested here.", "the_layer_alone_in_rev-vdW-DF2": {"copies_by_their_bonds": {"Co to 1 Co and 1 Si": 12, "Co to 2 Co and 3 Si": 6, "Co to 3 Co and 2 Si": 6}, "contacts_of_bonding_length_between_copies": {"Co–Co": 72}}, "known_errors": ["Against 9 binding energies of H, O and small molecules on Ru, Rh and Ir, derived from measurements, the mean absolute error was 0.33 eV (29% of the mean size) in rev-vdW-DF2, 0.49 (43%) in r²SCAN+rVV10, 0.33 (29%) in optB88-vdW and 0.29 (25%) in RPBE. In rev-vdW-DF2, all of them were too strong. RPBE's error is mostly that of NH₃ and two alkanes, which it binds too weakly or not at all. In rev-vdW-DF2, 7 differences between them of over 0.2 eV (0.61 on average) were 25% off, and 100% had the right sign. So rev-vdW-DF2 missed our pass mark (0.2 eV and 25%, with differences under 50% off and 85% right in sign). Trends between faces are barely tested. No measured case had a halogen, a precursor or a large ligand, or was on Mo or a compound.", "That check is of clean faces. Among spectators only two values were checked, water's binding among O on Ru and CO's barrier to burning among O on Rh (with 0.44 of a layer, against the measured 0.5), and the mean absolute error was 0.18 eV (20% of the mean size) in rev-vdW-DF2, 0.33 (37%) in r²SCAN+rVV10, 0.18 (21%) in optB88-vdW and 0.27 (30%) in RPBE. These are too few for a pass.", "A lower arrangement may exist. A fragment that is no step's reactant has seldom had such a start.", "Of 161 random states and tops on covered faces, a search twice as long from another seed found one lower by over 0.1 eV for 29 (18%), by 1.12 eV at most, and only a higher one for 25. It found one for 1 of the 2 that had none.", "In 14 random cases with no spin in the narrower cells, VASP's r²SCAN+rVV10 gave the saddles' heights over their two ends within 0.008 eV of this program's on average (1.0% of their mean size), and 0.04 eV at worst."], "search": "The learned potential PET-MAD relaxed 112 starts. Another learned potential relaxed the lowest again, with more starts. DFT relaxed 3 of the proposed structures.", "reaction": "2 HI(g) + SiH4(g) → SiHI2* + 2.5 H2(g)", "its_energy_eV": {"covered": {"rev-vdW-DF2": -3.89, "optB88-vdW": -3.82, "RPBE": -2.57, "signs": "agree"}, "clean": {"rev-vdW-DF2": -3.84, "r²SCAN+rVV10": -4.13, "optB88-vdW": -3.66, "RPBE": -2.48}}, "rise_from_the_clean_face_eV": {"rev-vdW-DF2": -0.04, "optB88-vdW": -0.16, "RPBE": -0.09, "range": "0.12 eV, of values near zero (0.12 eV without RPBE)", "signs": "agree"}, "in_rev-vdW-DF2": {"bonded": "Si to 3 Co; H to 1 Co; I to 1 Co", "bonded_on_the_clean_face": "I to 1 Co and 1 Si; Si to 2 Co and 3 Si; H to 1 Co; I to 1 Co", "bonds_to_the_slab_Å": {"Si2–Co(l)": [2.2, 2.23, 2.77], "H3–Co(l)": [1.58], "I4–Co(l)": [2.53]}, "own_bonds_Å": {"I1–Si2": 2.5, "Si2–H3": 1.77, "Si2–I4": 2.67}, "bader_charge_e": -0.03, "bader_charges_e": {"I1": -0.43, "Si2": 1.06, "H3": -0.37, "I4": -0.28}, "work_function_eV": {"the_layer_alone": 5.01, "with_it": 5.04}, "moment_of_the_cell_μB": {"the_layer_alone": 41.32, "with_it": 39.22}, "wavenumbers_cm-1": "19 27 31 47 94 105 213 260 371 401 724 1642", "structure_Å": "I1 0.00 0.00 5.91; Si2 -0.87 -0.82 3.71; H3 0.13 -2.28 3.63; I4 -3.10 -2.00 4.57; Co(l) 0.32 -1.83 2.13; Co(l) -0.54 0.57 2.04; Co(l) -1.98 -1.25 1.21; Co(l) -3.65 -2.62 2.17"}, "doubts": ["Some of these results are doubtful; see the notes after them."], "notes_on_the_results": {"doubts": ["SiHI2* has a moment, but r²SCAN+rVV10 would make the whole slab a magnet. So that method ran without spin, and its energy includes rev-vdW-DF2's change with spin, of -4.21 eV.", "In rev-vdW-DF2 2 of 3 starts of SiHI2* didn't stay as they were. The lowest of those became SiH* + 2 I*, 2.30 eV below the given state, which may be short-lived.", "The layer alone has a moment, but r²SCAN+rVV10 would make the whole slab a magnet. So that method ran without spin, and its energy includes rev-vdW-DF2's change with spin, of -4.89 eV."]}, "run_times": ["a search for a fragment's layers with the learned potential PET-MAD (124 atoms): 4,373 s on 16 vCPUs (AMD EPYC).", "anneals by molecular dynamics, and relaxations with a learned potential, and not DFT (120 atoms): 119 s on one shared H100.", "relaxations with a learned potential, and not DFT, 2 runs (120 to 124 atoms): 2 to 18 s each on one shared H100.", "rev-vdW-DF2 relaxation of a slab in our DFT code, 7 runs (120 to 124 atoms): 285 to 1,741 s each on 16 vCPUs (AMD EPYC, Intel Xeon).", "rev-vdW-DF2 single point on a slab in our DFT code, with a search for lower electronic states, 3 runs (120 to 124 atoms): 258 to 433 s each on 32 vCPUs (AMD EPYC).", "a search for a fragment's poses with the learned potential PET-MAD (124 atoms): 1,089 s on 16 vCPUs (Intel Xeon).", "r²SCAN+rVV10 single point on a slab in our DFT code, with a search for lower electronic states, 2 runs (120 to 124 atoms): 289 to 310 s each on 16 vCPUs (AMD EPYC).", "rev-vdW-DF2 single point on a slab in our DFT code, with a search for lower electronic states, 3 runs (120 to 124 atoms): 102 to 682 s each on 16 vCPUs (AMD EPYC, Intel Xeon).", "optB88-vdW single point on a slab in our DFT code, with a search for lower electronic states, 2 runs (120 to 124 atoms): 281 to 677 s each on 32 vCPUs (AMD EPYC, Intel Xeon).", "RPBE single point on a slab in our DFT code, with a search for lower electronic states, 2 runs (120 to 124 atoms): 314 to 742 s each on 32 vCPUs (AMD EPYC).", "rev-vdW-DF2 force constants of an adsorbate by finite differences in our DFT code (124 atoms): 3,064 s on 16 vCPUs (Intel Xeon)."]}